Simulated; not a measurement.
{"formula": "RbBr6Cl", "space_group": "P1", "property": "electric field gradients and quadrupole couplings", "method": {"name": "r²SCAN+rVV10", "program": "dft", "known_error": "In our tests on 74 crystals, 83 quadrupole couplings of various elements lay typically 10% from the measured ones, and within 25% four times in five, though small ones can be far off."}, "notes": ["The gradients are for atoms at rest. Vzz is the tensor's principal value of largest size. A coupling is the size of eQVzz/h, for the isotope's tabulated quadrupole moment Q (Stone, IAEA, INDC(NDS)-0833, 2021). A site's number counts its element's sites in the structure's order.", "The remaining notes are on the crystal's structure and ground state.", "The gap of a halide in r²SCAN+rVV10 is typically 25 to 35% too narrow, by our tests."], "caution": "Some of these results are doubtful; see the notes after them.", "values": {"sites": {"Rb": {"Vzz_1e21_V_per_m2": 1.41, "asymmetry": 0.67, "isotope": "87Rb", "quadrupole_coupling_size_MHz": 4.54, "highest_NQR_line_MHz": 2.43}, "Br1": {"Vzz_1e21_V_per_m2": 82.2, "asymmetry": 0.09, "isotope": "79Br", "quadrupole_coupling_size_MHz": 614, "highest_NQR_line_MHz": 307}, "Br2": {"Vzz_1e21_V_per_m2": 110, "asymmetry": 0.07, "isotope": "79Br", "quadrupole_coupling_size_MHz": 821, "highest_NQR_line_MHz": 411}, "Br3": {"Vzz_1e21_V_per_m2": 111, "asymmetry": 0.07, "isotope": "79Br", "quadrupole_coupling_size_MHz": 827, "highest_NQR_line_MHz": 414}, "Br4": {"Vzz_1e21_V_per_m2": 48.0, "asymmetry": 0.97, "isotope": "79Br", "quadrupole_coupling_size_MHz": 358, "highest_NQR_line_MHz": 205}, "Br5": {"Vzz_1e21_V_per_m2": 78.1, "asymmetry": 0.12, "isotope": "79Br", "quadrupole_coupling_size_MHz": 583, "highest_NQR_line_MHz": 292}, "Br6": {"Vzz_1e21_V_per_m2": 109, "asymmetry": 0.07, "isotope": "79Br", "quadrupole_coupling_size_MHz": 814, "highest_NQR_line_MHz": 407}, "Cl": {"Vzz_1e21_V_per_m2": -17.6, "asymmetry": 0.94, "Vzz_axis": "at 90° to its shortest bond (to Br)", "isotope": "35Cl", "quadrupole_coupling_size_MHz": 34.7, "highest_NQR_line_MHz": 19.7}}}, "structure": {"cell": {"a": 5.759, "b": 7.668, "c": 7.479, "alpha": 113.29, "beta": 90.96, "gamma": 106.7}, "sites": [["Rb", "1a", 0, 0, 0], ["Br", "1a", 0.2835, 0.742, 0.1617], ["Br", "1a", 0.8702, 0.5266, 1.0246], ["Br", "1a", 0.4868, -0.0316, 0.7226], ["Br", "1a", 0.5722, 0.642, 0.5781], ["Br", "1a", 0.6679, 1.1828, 0.3574], ["Br", "1a", 1.0907, 0.3982, 0.4654], ["Cl", "1a", 0.4091, 0.2932, 0.8657]], "relaxed_in": "r²SCAN+rVV10", "starting_structure": "a calculated one from the Open Quantum Materials Database"}, "ground_state": {"method": "r²SCAN+rVV10", "program": "dft", "energy_above_hull_meV_per_atom": 59, "magnetic_order": "none"}, "notes_on_the_results": {"notes": ["By Löwdin's projections, Cl's p orbital along the axis of Vzz holds 1.98 electrons, and the two across it 1.67 each on average. These counts move charge from anions to cations, so they compare only between sites with like neighbours, and to about 0.03 electron. In our tests such counts followed large changes of a gradient, but not always those of about 10%.", "Where the asymmetry is near 1, Vzz's sign and axis say little.", "The remaining notes are on the crystal's structure and ground state.", "The crystal's relaxation moved far from the starting structure."]}, "run_times": {"this_property": ["r²SCAN+rVV10 single point with electric field gradients (8 atoms, 150 k-points): 14 s on 16 vCPUs (Intel Xeon).", "r²SCAN+rVV10 single point (8 atoms, 150 k-points): 8 s on 16 vCPUs (AMD EPYC).", "Together these used 5.9 vCPU-minutes."]}}